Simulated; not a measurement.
{"material": "amorphous Si₇₅Ti₁₉Zn₆ oxide", "family": "silicate glasses and oxynitrides", "design": {"base": "Si", "second": "Zn", "second_percent": 6, "third": "Ti", "third_percent": 19, "fourth": null, "fourth_percent": 0, "nitrogen": 0}, "nominal_atomic_percent": {"O": 65.99, "Si": 25.51, "Ti": 6.46, "Zn": 2.04}, "method": "One cell of this glass, which learned potentials quenched from the melt and DFT then relaxed. One cell's values scatter about the glass's. Springs kept the hot anions from pairing. So fast a quench leaves more disorder than a real glass has, and the composition may really crystallise or unmix. VASP then calculated the cells in r²SCAN+rVV10 at one k-point, without spin. A cell counts as relaxed if no force is over 0.15 eV/Å. A learned potential proposes how the ions follow a strain or a field, and directions in which it slides are pinned. That can leave one cell's modulus a fifth too high. The moduli are Voigt's averages, an upper bound. Neighbours are counted within 1.32 times the cation's usual distance to its three nearest anions, and their means are over the cations. The mean bond length averages each kind of bond's median. The formation energy is from the elements' crystals and molecules, whose runs had their own cutoff and k-meshes, with no correction. The electrons' responses are plain r²SCAN's. The spectrum is of independent electrons on a finer mesh, with the empty bands raised by HSE06's shift. Tauc's line is fitted where α is 30,000 to 200,000 per cm, and no gap is given where it ends well below the cells' lowest transitions. The index is at 633 nm, from ε∞ in a finite field, with that spectrum's dispersion.", "check_against_measurements": {"summary": "Against measurements on dense films and bulk glasses of oxides and oxynitrides, this method's mean error, and its root-mean-square error in a change, were: density 1% low and 5% (45 cases); Young's modulus 18% low and 21% (29 cases); index 1% high and 3% (34 cases); dielectric constant κ 3% low and 37% (76 cases); Tauc gap 13% low and 23% (31 cases, and 1 with no value). Over amorphous materials of all sorts, they were 1% high and 2% for 50 bond lengths, and 1% high and 13% for 53 coordination numbers. No formation energy or thermal conductivity was compared.", "properties": {"density": {"bar": "met", "least_change_taken_as_resolved": "12%"}, "Young's modulus": {"bar": "missed, with an error in a change of 21% (23% among films), against a bar of 11% and 64% for predicting no change", "least_change_taken_as_resolved": "26%"}, "refractive index": {"bar": "missed, with an error in a change of 4.1% among films, against a bar of 3.5% and 19% for predicting no change", "least_change_taken_as_resolved": "7%"}, "dielectric constant κ": {"bar": "missed, with an error in a change of 37% (45% among films), against a bar of 15% and 90% for predicting no change", "least_change_taken_as_resolved": "57%"}, "Tauc gap": {"bar": "missed, with an error in a change of 23%, against a bar of 9% and 39% for predicting no change", "least_change_taken_as_resolved": "26%"}, "mean bond length": {"bar": "missed, with an error in a change of 2.7% among films, against a bar of 2% and 22% for predicting no change", "least_change_taken_as_resolved": "4%"}, "mean coordination number": {"bar": "missed, with an error in a change of 13% (15% among films), against a bar of 10% and 69% for predicting no change", "least_change_taken_as_resolved": "17%"}}}, "atoms_in_the_cell": {"O": 66, "Si": 25, "Ti": 7, "Zn": 2}, "density_g_per_cm3": 2.575, "youngs_modulus_gpa": 66.924, "mean_coordination": 4.059, "mean_bond_length_angstrom": 1.691, "formation_energy_ev_per_atom": -2.962, "static_dielectric_constant": 5.802, "refractive_index": 1.615, "tauc_gap_ev": 5.05, "bulk_modulus_gpa": 45.047, "shear_modulus_gpa": 26.719, "electronic_dielectric_constant": 2.551, "hse06_gap_between_levels_at_gamma_ev": 4.807, "failures": [], "structure_from_the_learned_potential": {"cubic_cell_side_angstrom": 11.282, "positions_angstrom": {"O": [[0.834, 11.073, 5.256], [8.949, 7.519, 3.003], [7.628, 3.518, 3.676], [9.762, 8.418, 0.814], [3.645, 10.867, 7.017], [6.937, 4.138, 1.146], [2.605, 2.851, 0.913], [4.247, 4.148, 6.102], [3.004, 4.004, 3.238], [1.249, 7.092, 8.885], [1.801, 10.335, 2.981], [8.764, 2.257, 1.727], [1.856, 5.873, 5.308], [2.575, 9.359, 9.105], [1.08, 4.578, 7.959], [5.882, 5.882, 10.711], [1.523, 3.079, 5.279], [9.307, 11.059, 1.29], [5.653, 11.238, 0.251], [0.507, 3.79, 2.192], [10.19, 4.038, 0.071], [11.002, 1.972, 6.829], [5.793, 10.518, 5.341], [5.437, 2.733, 7.973], [9.485, 7.948, 5.439], [5.486, 5.327, 8.124], [10.406, 5.736, 9.414], [7.846, 9.853, 10.819], [10.829, 6.36, 6.919], [3.592, 0.457, 4.522], [8.051, 4.607, 10.046], [3.84, 7.0, 9.499], [2.492, 2.068, 7.737], [10.551, 9.669, 3.615], [1.133, 8.38, 4.767], [1.732, 1.627, 3.061], [8.248, 6.707, 7.335], [6.146, 8.318, 3.759], [9.949, 3.252, 8.73], [6.176, 10.706, 2.729], [8.139, 6.382, 0.746], [6.299, 7.681, 8.814], [3.622, 9.173, 4.922], [6.137, 1.896, 2.105], [7.697, 9.284, 7.187], [4.152, 6.621, 4.49], [6.91, 4.059, 6.213], [3.039, 7.694, 7.101], [3.699, 0.729, 9.607], [9.001, 5.272, 5.252], [9.389, 0.229, 8.55], [6.623, 5.822, 4.231], [10.38, 1.3, 10.798], [0.774, 0.346, 8.854], [1.397, 5.004, 0.064], [3.839, 0.462, 1.947], [10.492, 10.058, 10.37], [3.539, 3.791, 9.952], [1.144, 2.795, 9.97], [10.23, 1.58, 4.15], [8.173, 9.907, 4.103], [10.688, 6.113, 1.571], [6.488, 11.209, 8.975], [7.85, 1.073, 6.546], [7.792, 1.199, 10.86], [6.018, 7.487, 6.199]], "Si": [[6.496, 9.854, 4.039], [4.134, 10.552, 5.514], [0.284, 5.956, 8.294], [9.334, 9.778, 0.163], [9.372, 7.034, 1.522], [5.523, 4.092, 7.073], [10.646, 0.188, 9.587], [0.848, 9.834, 4.216], [2.764, 0.355, 3.136], [9.644, 4.373, 9.847], [7.339, 2.979, 2.181], [7.237, 5.249, 0.017], [7.541, 4.652, 4.838], [0.053, 4.76, 0.974], [2.195, 3.655, 10.849], [7.058, 7.816, 7.392], [5.433, 0.476, 1.761], [6.885, 11.161, 10.517], [1.985, 3.115, 2.386], [9.107, 1.274, 0.5], [5.674, 7.056, 4.673], [9.305, 8.676, 4.051], [9.408, 6.524, 6.224], [2.692, 7.794, 8.663], [5.341, 6.442, 9.282]], "Ti": [[0.394, 1.617, 5.141], [2.753, 4.382, 5.037], [2.707, 7.537, 5.341], [3.901, 2.366, 8.846], [0.813, 2.808, 8.166], [7.789, 11.038, 7.679], [2.609, 11.075, 8.518]], "Zn": [[9.481, 0.145, 3.304], [9.133, 2.165, 7.37]]}}, "structure_relaxed_by_dft": {"cubic_cell_side_angstrom": 11.277, "positions_angstrom": {"O": [[0.846, 11.054, 5.269], [8.945, 7.524, 3.002], [7.637, 3.522, 3.679], [9.748, 8.409, 0.799], [3.657, 10.878, 7.025], [6.94, 4.122, 1.142], [2.574, 2.831, 0.914], [4.249, 4.146, 6.104], [2.976, 4.009, 3.238], [1.24, 7.1, 8.885], [1.806, 10.32, 2.987], [8.766, 2.245, 1.739], [1.85, 5.864, 5.333], [2.581, 9.357, 9.115], [1.087, 4.582, 7.964], [5.871, 5.874, 10.711], [1.528, 3.08, 5.312], [9.31, 11.056, 1.276], [5.655, 11.249, 0.238], [0.487, 3.782, 2.201], [10.175, 4.016, 0.067], [11.001, 1.954, 6.819], [5.789, 10.521, 5.329], [5.451, 2.723, 7.976], [9.472, 7.956, 5.445], [5.474, 5.324, 8.124], [10.399, 5.731, 9.419], [7.853, 9.868, 10.793], [10.821, 6.365, 6.924], [3.579, 0.466, 4.531], [8.041, 4.601, 10.034], [3.825, 6.985, 9.503], [2.523, 2.075, 7.732], [10.553, 9.669, 3.617], [1.121, 8.353, 4.767], [1.721, 1.623, 3.081], [8.234, 6.707, 7.337], [6.142, 8.316, 3.752], [9.95, 3.253, 8.71], [6.174, 10.687, 2.704], [8.128, 6.371, 0.75], [6.276, 7.685, 8.809], [3.607, 9.176, 4.931], [6.138, 1.892, 2.12], [7.682, 9.287, 7.181], [4.143, 6.621, 4.484], [6.913, 4.06, 6.218], [3.046, 7.693, 7.105], [3.685, 0.719, 9.624], [9.004, 5.276, 5.252], [9.391, 0.23, 8.543], [6.62, 5.821, 4.235], [10.386, 1.302, 10.784], [0.785, 0.355, 8.83], [1.379, 4.988, 0.06], [3.838, 0.472, 1.952], [10.517, 10.053, 10.361], [3.538, 3.782, 9.956], [1.146, 2.78, 9.944], [10.249, 1.564, 4.139], [8.17, 9.91, 4.096], [10.671, 6.102, 1.571], [6.499, 11.244, 8.951], [7.862, 1.079, 6.515], [7.793, 1.222, 10.854], [6.005, 7.49, 6.195]], "Si": [[6.494, 9.854, 4.026], [4.133, 10.556, 5.516], [0.28, 5.959, 8.298], [9.343, 9.775, 0.147], [9.36, 7.032, 1.519], [5.523, 4.088, 7.078], [10.654, 0.19, 9.575], [0.854, 9.816, 4.22], [2.76, 0.353, 3.138], [9.633, 4.364, 9.837], [7.342, 2.974, 2.187], [7.228, 5.24, 0.016], [7.542, 4.653, 4.84], [0.036, 4.747, 0.975], [2.184, 3.641, 10.842], [7.042, 7.818, 7.391], [5.433, 0.477, 1.753], [6.89, 11.177, 10.498], [1.964, 3.105, 2.39], [9.114, 1.282, 0.494], [5.669, 7.056, 4.667], [9.302, 8.68, 4.051], [9.4, 6.53, 6.228], [2.688, 7.791, 8.669], [5.331, 6.438, 9.286]], "Ti": [[0.407, 1.602, 5.14], [2.753, 4.379, 5.039], [2.706, 7.527, 5.345], [3.916, 2.355, 8.859], [0.835, 2.806, 8.134], [7.8, 11.043, 7.662], [2.614, 11.065, 8.522]], "Zn": [[9.476, 0.143, 3.278], [9.128, 2.179, 7.356]]}}, "run_times": ["melt and quench on the learned potential PET-MAD-S 1.6 (with VASP's single points, to correct its pressure), 6 runs (97 to 100 atoms): 5,844 to 6,441 s each on 4 vCPUs (AMD EPYC).", "r²SCAN+rVV10 relaxation in VASP, 6 runs (97 to 100 atoms): 551 to 1,264 s each on 16 vCPUs (AMD EPYC, Intel Xeon).", "r²SCAN response to a field in VASP, 4 runs (97 to 100 atoms): 991 to 2,124 s each on 16 vCPUs (AMD EPYC, Intel Xeon).", "r²SCAN+rVV10 force constants in VASP, 4 runs (97 to 100 atoms): 1,190 to 1,680 s each on 16 vCPUs (AMD EPYC).", "r²SCAN+rVV10 elastic constants in VASP, 6 runs (97 to 100 atoms): 1,952 to 2,850 s each on 16 vCPUs (AMD EPYC, Intel Xeon).", "HSE06 levels in VASP, 4 runs (97 to 100 atoms): 150 to 243 s each on 16 vCPUs (AMD EPYC, Intel Xeon).", "r²SCAN optical spectrum in VASP, 4 runs (97 to 100 atoms): 570 to 706 s each on 16 vCPUs (AMD EPYC, Intel Xeon).", "r²SCAN response to a field in VASP (again, by damped steps, as the Born charges had missed their sum rule), 3 runs (100 atoms): 1,941 to 2,427 s each on 16 vCPUs (AMD EPYC)."]}